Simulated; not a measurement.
{"formula": "C9H7NO4Zn", "space_group": "C2/c", "property": "band gap", "method": {"name": "HSE06, without phonons or spin–orbit coupling, but for the values that name the coupling", "program": "dft"}, "notes": ["HSE06's band edges were sought on its k-mesh, at points where the ground state's bands lie at or near their edges, and where its own levels pointed to a narrower gap. So a place that symmetry doesn't fix is usually taken from those bands, and is only rough.", "Coordinates of k are in the reciprocal axes of the conventional cell."], "values": {"band_gap_eV": 4.69, "gap_type": "indirect", "valence_top_at": "near k = (0.41, 0, −0.38)", "conduction_bottom_at": "zone-boundary point k = (0, 1, 0)", "least_direct_gap_eV": 4.76, "least_direct_gap_at": "near k = (0.23, 0, −0.25)", "band_gap_with_spin_orbit_eV": 4.69}, "structure": {"cell": {"a": 8.498, "b": 13.953, "c": 7.169, "beta": 112.53}, "sites": [["N", "4e", 0, 0.2316, 0.25], ["H", "4e", 0, 0.5061, 0.25], ["H", "8f", 0.1311, 0.2361, 0.8008], ["H", "8f", 0.1512, 0.3185, 0.6243], ["H", "8f", 0.2265, 0.165, 0.118], ["Zn", "4e", 0, 0.0846, 0.25], ["C", "4e", 0, 0.4284, 0.25], ["C", "8f", 0.1385, 0.2787, 0.2503], ["C", "8f", 0.1448, 0.3789, 0.2606], ["C", "8f", 0.1943, 0.0663, 0.7025], ["C", "8f", 0.2208, 0.2805, 0.7653], ["O", "8f", 0.0584, 0.097, 0.5719], ["O", "8f", 0.2093, 0.01, 0.304]], "relaxed_in": "r²SCAN+rVV10", "starting_structure": "a measured one from the Crystallography Open Database"}, "ground_state": {"method": "r²SCAN+rVV10", "program": "dft", "energy_above_hull_meV_per_atom": 161, "band_gap_eV": 3.63, "magnetic_order": "none"}, "notes_on_the_results": {"notes": ["Spin–orbit coupling doesn't change the gap in r²SCAN on this structure, and so is taken not to change HSE06's."], "on_the_method": {"known_error": "In our tests on crystals other than halides to which it gave 4 to 6 eV, HSE06 missed 14 measured band gaps by 0.4 eV on average, nearly always too narrow, and 28 edges of absorption by as much, either way."}}, "run_times": {"this_property": ["HSE06 single point with band energies (44 atoms, 20 k-points, bands at 5 k-points): 43 s on 16 vCPUs (AMD EPYC).", "r²SCAN single point (44 atoms, 24 k-points): 13 s on 4 vCPUs (AMD EPYC).", "r²SCAN single point (44 atoms, 120 k-points): 17 s on 16 vCPUs (AMD EPYC).", "r²SCAN single point with band energies, 2 runs (44 atoms, 24 k-points): 9 s (bands at 38 k-points) and 17 s (bands at 81 k-points) on 16 vCPUs (AMD EPYC).", "r²SCAN+SOC single point with band energies (44 atoms, 24 k-points, with a search for the band edges over many further k-points): 26 s on 16 vCPUs (AMD EPYC).", "Together these used 31 vCPU-minutes.", "Of these, the runs added for a study of the band edges with spin–orbit coupling (methods run: r²SCAN, r²SCAN+SOC) used 19 vCPU-minutes.", "A calculation may also rest on runs that weren't added for it."]}}